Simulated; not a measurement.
{"formula": "Au8Zn2Ga", "space_group": "C2/m", "property": "optical response and colour of a metal", "method": {"name": "r²SCAN", "program": "dft", "known_error": "In our tests on 21 metals, its reflectance near 633 nm missed the measured one by 4 percentage points in the median, but by 19 to 28 in copper, TiN and AuAl₂, and in an earlier test by 38 in VN."}, "notes": ["The spectrum is that of independent particles, without local fields or spin–orbit coupling. The free electrons' damping isn't calculated, but taken as 0.1 eV. The transitions between bands are smeared by 0.1 eV, and their lifetimes, which would smooth peaks and dips, are left out.", "A reflectance is a flat surface's at normal incidence, and the colour is that of its mirror reflection in daylight. They and ε are means over polarisations. The film is free-standing and has that mean ε, and the sunlight is AM1.5G. The sphere is far smaller than the wavelength, and a value for a range is a mean over photon energy.", "r²SCAN puts the filled d bands of Au too high, so any transitions from them begin too low, in a true metal by some tenths of an eV.", "The lowest plasmon is taken as the first energy at which ε₁ rises through zero with an ε₂ under 2, or under 5 if that zero is sharp."], "values": {"unscreened_plasma_energy_of_free_electrons_eV": 6.77, "least_unscreened_plasma_energy_over_polarisations_eV": 6.24, "polarisation_of_plasmon_and_onset": "in the direction in which the crystal conducts best", "lowest_plasmon_eV": null, "interband_onset_eV": null, "reflectance_percent": {"450 nm": 62, "550 nm": 70, "633 nm": 74, "650 nm": 75}, "permittivity_at_633_nm": {"ε1": -16, "ε2": 14}, "interband_ε2": {"0.5 eV": 108, "0.75 eV": 64, "1 eV": 40, "1.25 eV": 24, "1.5 eV": 18, "2 eV": 13, "3 eV": 8.0, "5 eV": 4.7}, "plasmonic_quality_−ε1/ε2_at_633_nm": 1.1, "colour_CIELAB": {"L*": 87, "a*": 0, "b*": 6, "C*": 6}, "sunlight_absorbed_by_an_opaque_piece_percent": 24, "daylight_through_a_10_nm_film_percent": 29, "width_of_hyperbolic_range_eV": 0.0, "absorption_of_a_small_sphere_in_water_um2_per_um3": {"400 to 700 nm": 20, "700 to 1350 nm": 2.6}, "mean_interband_ε2_from_800_to_2500_nm": 46}, "structure": {"cell": {"a": 14.67, "b": 3.988, "c": 6.572, "beta": 103.37}, "sites": [["Au", "4i", 0.0996, 0, 0.4794], ["Au", "4i", 0.1689, 0, 0.9407], ["Au", "4i", 0.3282, 0, 0.7436], ["Au", "4i", 0.4733, 0, 0.253], ["Zn", "4i", 0.2946, 0, 0.3215], ["Ga", "2a", 0, 0, 0]], "relaxed_in": "r²SCAN", "starting_structure": "a calculated one from the Alexandria database"}, "ground_state": {"method": "r²SCAN", "program": "dft", "energy_above_hull_meV_per_atom": 24, "magnetic_order": "none"}, "notes_on_the_results": {"notes": ["The free electrons' plasma energy is 6.77 eV (7.1 along b, 6.9 at 7° from c and 6.2 nearly perpendicular to the bc plane). The plasmon is given for light polarised in the direction in which the crystal conducts best. That polarisation's ε₁ first rises through zero at 7.73 eV, but with an ε₂ of 3.7 that is too damped to count as a plasmon. With such a loss a zero counts only if its width is under a fifth of its energy, and this one's width is more than that energy. That polarisation has no plasmon up to 22 eV.", "For light polarised in the direction in which the crystal conducts best, the ε₂ of the transitions between bands is already over 1 at 0.3 eV, the lowest energy that is looked at, so no onset is given.", "At 633 nm, depending on the polarisation, the reflectance runs from 72 to 76%, a contrast of 4 points.", "The absorption of a small sphere of it in water has no strong, clear peak between 0.5 and 5 eV, but rises to 85 μm² per μm³ by 5 eV. The sphere's plasmon needs ε₁ near −3.5 and a small ε₂.", "From 7.40 eV to 8 eV, the highest that is looked at, ε₁ is negative for one polarisation and positive for another, and that is the widest of several such stretches. But to count as hyperbolic it has to be larger in size than ε₂ in both, and no such range is 0.05 eV wide. Within that stretch it comes nearest at 7.80 eV, where ε is −0.34 + 3.9i at 27° from a and 0.10 + 3.6i at 40° from c."]}, "run_times": {"this_property": ["r²SCAN single point with independent-particle optics (11 atoms, 336 k-points, 153 bands, k·p interpolation between the k-points): 49 s on 16 vCPUs (AMD EPYC)."]}}